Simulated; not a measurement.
{"formula": "CuPt2S4", "space_group": "P2/m", "property": "spin–orbit splittings at the band edges", "method": {"name": "r²SCAN with spin–orbit coupling", "program": "dft", "known_error": "In our tests on 11 semiconductors with no atom heavier than tellurium, r²SCAN's split-off energies were typically 5% under the measured ones (in Carrier and Wei, arXiv:cond-mat/0403409), while its gaps are usually too narrow, and its spin splittings have had only one test against measurement (Sakano et al., arXiv:1205.3005)."}, "notes": ["The bands, and so the gap, were made self-consistent with spin–orbit coupling, with no atom moved.", "The crystal has an inversion, which with time reversal keeps every level twofold, so no band's spins are split.", "Coordinates of k are in the reciprocal axes of the conventional cell.", "The remaining notes are on the crystal's structure and ground state.", "r²SCAN puts Cu's and Ag's filled d levels too high, so such a compound's gap is typically 0.6 to 1.1 eV too narrow, and can close."], "values": {"r²SCAN_gap_without_the_coupling_eV": 0.26, "r²SCAN_gap_with_the_coupling_eV": 0.33, "valence_top_at": "zone-boundary point k = (0, 0.5, 0)", "conduction_bottom_at": "zone-boundary point k = (0.5, 0, −0.5)", "valence_spin_splitting_meV": 0, "valence_spin_splitting_coefficient_α_eV_Å": 0, "conduction_spin_splitting_meV": 0, "conduction_spin_splitting_coefficient_α_eV_Å": 0}, "structure": {"cell": {"a": 6.231, "b": 6.931, "c": 6.417, "beta": 115.22}, "sites": [["Cu", "2m", 0.1607, 0, 0.3573], ["Pt", "1b", 0, 0.5, 0], ["Pt", "1h", 0.5, 0.5, 0.5], ["Pt", "2j", 0.5, 0.2484, 0], ["S", "2m", 0.247, 0, 0.755], ["S", "2n", 0.2367, 0.5, 0.783], ["S", "4o", 0.2833, 0.2676, 0.2308]], "relaxed_in": "r²SCAN", "starting_structure": "a calculated one from the Materials Project"}, "ground_state": {"method": "r²SCAN", "program": "dft", "energy_above_hull_meV_per_atom": 0, "magnetic_order": "none"}, "notes_on_the_results": {"notes": ["Without the coupling, neither edge is a threefold level that lies clear of the other bands, so no split-off energy is given."]}, "run_times": {"this_property": ["r²SCAN+SOC single point with band energies (14 atoms, 60 k-points, with a search for the band edges over many further k-points): 5.4 min on 16 vCPUs (AMD EPYC)."]}}